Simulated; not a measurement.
{"formula": "Sm2(CN2)3", "space_group": "C2/m", "property": "lattice thermal conductivity", "of": {"temperature_K": 300}, "method": {"name": "the phonons' Boltzmann equation with three-phonon, four-phonon and isotope scattering, and wave-like tunnelling between branches, on forces from r²SCAN", "program": "Our DFT code, phono3py 4.13 and FourPhonon 1.3, with our own scripts for the force constants", "known_error": "In our test of r²SCAN near 300 K on 44 crystals that are bonded in three dimensions, it lay typically 13% above single crystals' measured values and 50% above polycrystals', and one in ten was off by a factor of 2."}, "notes": ["The crystal is taken as perfectly ordered, and any mixing of its elements on one kind of site, as in a solid solution, would usually lower the conductivity, and greatly if their masses differ widely.", "The conductivity is a mean over directions, for the perfect lattice as it is at 0 K, whether or not that survives to this temperature.", "The force constants were fitted to the forces in 128 randomly displaced supercells, with Born charges found by perturbation theory in our DFT code with r²SCAN.", "The strongest bonds set the cubic forces' share, which says little of a loosely held atom.", "The carriers' medians are weighted by the heat that each mode carries, and that of the free path needn't be the product of the other two. These medians follow whichever modes still carry the heat, so more scattering can raise them.", "The carriers' speed along a direction is only its part that way, and the figures that name no direction are of the mean.", "Branches are counted from the lowest at each wavevector.", "The phonons' mesh has 858 wavevectors, and a listed mode's share of the heat is that of all its equivalent wavevectors together. The modes nearest Γ also stand for the longer waves that the mesh misses, so their shares, and those of the lowest frequencies, depend on the mesh.", "Tunnelling between branches is in the conductivity, and is left out of the shares of the heat and of the medians.", "The 4f levels of Sm, which scatter phonons and hold heat in a real crystal, are left out.", "Wavevectors q are in the reciprocal axes of the conventional cell.", "Our tests of these vibrations against measurement had no crystal with a partly filled 4f shell in the core.", "The remaining notes are on the crystal's structure and ground state.", "Sm is calculated as trivalent, with its 4f electrons held in the core, so their moment and levels are left out. Its PAW file is pslibrary's, regenerated with an added f projector that was set by agreement with VASP.", "Sm's empty 4f level may really lie below the conduction band, and narrow the gap.", "The gap in r²SCAN is usually too narrow, unless a real 4f level lies inside it."], "caution": "The crystal's structure or ground state is in some doubt; see the notes after the results.", "values": {"conductivity_W_per_m_K": 8.0, "conductivity_by_axis_W_per_m_K": {"a": 5.7, "b": 6.9, "c": 11}, "isotopically_pure_conductivity_W_per_m_K": 8.2, "conductivity_in_100_nm_grains_W_per_m_K": 5.3, "conductivity_by_axis_within_one_100_nm_grain_W_per_m_K": {"a": 3.7, "b": 4.4, "c": 7.6}, "frequency_below_which_heat_is_carried_in_100_nm_grains_cm-1": {"50%": 81, "90%": 172}, "percent_of_heat_by_the_lowest_three_branches_in_100_nm_grains": 62, "lattice_thermal_diffusivity_mm2_per_s": 4.0, "isochoric_heat_capacity_MJ_per_m3_K": 2.01, "heat_carriers": {"median_free_path_nm": 39, "median_speed_km_per_s": 2.8, "median_lifetime_ps": 12, "percent_of_heat_capacity_that_carries_half_the_heat": 1.5}, "heat_carriers_along_the_best_direction": {"median_speed_km_per_s": 2.7, "median_lifetime_ps": 10, "percent_of_heat_capacity_that_carries_half_the_heat": 0.91}, "heat_carriers_along_the_worst_direction": {"median_speed_km_per_s": 2.0, "median_lifetime_ps": 14, "percent_of_heat_capacity_that_carries_half_the_heat": 0.69}, "frequency_below_which_heat_is_carried_cm-1": {"50%": 66, "90%": 150}, "percent_of_heat_by_frequency_cm-1": {"0 to 25": 10, "25 to 50": 24, "50 to 75": 24, "75 to 100": 19, "100 to 125": 8, "125 to 150": 6, "150 to 175": 3, "175 to 200": 0, "200 to 225": 1, "225 to 250": 1, "over 250": 4}, "percent_of_heat_by_branch": {"1": 21, "2": 30, "3": 21, "4": 8, "5": 8, "6": 3, "7 to 33": 10}, "modes_that_carry_the_most_heat": [{"branch": 3, "at": "q = (0, 1/13, 1/11)", "equivalent_wavevectors": 4, "frequency_cm-1": 55, "speed_km_per_s": 7.4, "lifetime_ps": 17, "percent_of_heat": 2.3}, {"branch": 3, "at": "q = (1/3, 1/13, 0)", "equivalent_wavevectors": 4, "frequency_cm-1": 53, "speed_km_per_s": 5.1, "lifetime_ps": 27, "percent_of_heat": 2.0}, {"branch": 3, "at": "q = (0, 1/13, 0)", "equivalent_wavevectors": 2, "frequency_cm-1": 33, "speed_km_per_s": 4.9, "lifetime_ps": 52, "percent_of_heat": 1.9}, {"branch": 3, "at": "q = (0, 0, 1/11)", "equivalent_wavevectors": 2, "frequency_cm-1": 50, "speed_km_per_s": 8.5, "lifetime_ps": 19, "percent_of_heat": 1.7}, {"branch": 2, "at": "q = (0, 1/13, 0)", "equivalent_wavevectors": 2, "frequency_cm-1": 19, "speed_km_per_s": 2.8, "lifetime_ps": 130, "percent_of_heat": 1.6}, {"branch": 2, "at": "q = (0, 1/13, 1/11)", "equivalent_wavevectors": 4, "frequency_cm-1": 30, "speed_km_per_s": 3.6, "lifetime_ps": 49, "percent_of_heat": 1.6}, {"branch": 2, "at": "q = (1/3, 1/13, −1/11)", "equivalent_wavevectors": 4, "frequency_cm-1": 40, "speed_km_per_s": 4.0, "lifetime_ps": 34, "percent_of_heat": 1.4}, {"branch": 3, "at": "q = (1/3, 0, 0)", "equivalent_wavevectors": 2, "frequency_cm-1": 43, "speed_km_per_s": 5.6, "lifetime_ps": 25, "percent_of_heat": 1.4}], "heat_capacity_weighted_anharmonic_linewidth_percent_of_frequency": 1.8, "cubic_forces_at_classical_thermal_displacements_percent_of_harmonic": 15, "four_phonon_percent_of_heat_carrying_phonons_scattering": 12, "tunnelling_percent_of_conductivity": 3}, "structure": {"cell": {"a": 14.609, "b": 3.891, "c": 5.284, "beta": 96.07}, "sites": [["Sm", "4i", 0.1345, 0, 0.5722], ["C", "2a", 0, 0, 0], ["C", "4i", 0.3281, 0, 0.9048], ["N", "4i", 0.0114, 0, 0.2327], ["N", "4i", 0.3104, 0, 0.67], ["N", "4i", 0.3426, 0, 0.1345]], "relaxed_in": "r²SCAN", "starting_structure": "a calculated one from the Materials Project"}, "ground_state": {"method": "r²SCAN", "program": "our DFT code", "energy_above_hull_meV_per_atom": 0, "magnetic_order_without_4f_moments": "none"}, "notes_on_the_results": {"notes": ["The conductivity would be 16% higher without four-phonon scattering, and 1% lower in the relaxation-time approximation.", "Our own correction for the longest sound waves, which phono3py's mesh samples poorly, gives 11% of the conductivity.", "The grains' walls are taken to scatter every phonon. The conductivity in grains includes 0.21 W/(m K) of tunnelling, which was calculated again with the walls' scattering added to the modes' widths. The values by axis within one grain include tunnelling.", "By the fitted force constants, the lowest optical mode at Γ is 83 cm⁻¹, moving the atoms mostly along b, with 91% of its kinetic energy on Sm; and the lowest mode of the waves that double the cell, at the zone-boundary point q = (1, 0, 0), is 46 cm⁻¹, moving the atoms mostly along c, with 73% of its kinetic energy on Sm and 20% on N. A mode can be low because its atoms are heavy, so these shares needn't show which atom is held most loosely.", "A separate calculation of its harmonic spectrum, by frozen waves, found no imaginary mode at its own wavevectors.", "The remaining notes are on the crystal's structure and ground state.", "Learned potentials relaxed some other structures of this formula and put them higher, and DFT didn't calculate them, so one may still be lower."]}, "run_times": {"this_property": ["Drawing of randomly displaced supercells: 2 s on 4 vCPUs (AMD EPYC).", "Our DFT code, r²SCAN single point, 78 runs: from 6 s (33 atoms, 6 k-points) to 49 s (33 atoms, 12 k-points) on 4 vCPUs, summing to 16 min.", "Our DFT code, r²SCAN single point, 54 runs: from 6 s to 14 s (both of those: 55 atoms, 2×2×2 k-mesh) on 16 vCPUs, summing to 9.0 min.", "Our DFT code, r²SCAN DFPT permittivity and Born charges with their ground state (11 atoms, 135 k-points, 240-point k-mesh for the field's response in a reduced basis, 1,280-point k-mesh for the sum of the electric susceptibility): 2.1 min on 16 vCPUs (AMD EPYC).", "phono3py and FourPhonon, phonon Boltzmann transport with three-phonon scattering and randomly sampled four-phonon processes, after a fit of force constants to given forces (11 atoms, 858 three-phonon q-points): 7.9 min on 16 vCPUs (AMD EPYC).", "Together these used 6.1 vCPU-hours."]}}